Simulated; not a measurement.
{"formula": "HfCrSi", "space_group": "Pnma", "property": "electric field gradients and quadrupole couplings", "method": {"name": "r²SCAN", "program": "dft", "known_error": "In our tests on 74 crystals, none a known magnet or with a U, 83 quadrupole couplings lay typically 10% from the measured ones, but small ones can be far off, and in four salts with nearly degenerate d orbitals Fe's Mössbauer splittings were mostly 1.6 to 3 times too large."}, "notes": ["The gradients are for atoms at rest. Vzz is the tensor's principal value of largest size. A coupling is the size of eQVzz/h, for the isotope's tabulated quadrupole moment Q (Stone, IAEA, INDC(NDS)-0833, 2021).", "Spin–orbit coupling is left out, which can move the gradients at and beside Hf. In our tests it moved some heavy elements' by next to nothing, and Bi's in Bi₂Se₃ by over half.", "The gradients are those of the magnetic state, whose order, uneven filling of the orbitals or slight distortion can give a site a gradient or an asymmetry that the structure's symmetry forbids. Where it makes a site's atoms differ, the largest is given. An NQR line leaves out the hyperfine field of that order, which would split it.", "The remaining notes are on the crystal's structure and ground state.", "r²SCAN puts the magnetic metals Cr, Fe and Co too low in energy beside many of their compounds, so one that has been made can seem unstable, most of all where that element is among its competing phases.", "r²SCAN can give a metal moments that are too large, or that the real one lacks, and can choose the wrong order.", "r²SCAN's large moments on Cr made several metals' volumes over 5% too large in our tests."], "caution": "Some of these results are doubtful; see the notes after them.", "structure": {"cell": {"a": 6.634, "b": 3.645, "c": 7.854}, "sites": [["Hf", "4c", 0.034, 0.25, 0.1701], ["Cr", "4c", 0.1316, 0.25, 0.5587], ["Si", "4c", 0.2624, 0.25, 0.8638]], "relaxed_in": "r²SCAN", "starting_structure": "a calculated one from the Materials Project"}, "values": {"sites": {"Hf": {"Vzz_1e21_V_per_m2": 2.44, "asymmetry": 0.71, "isotope": "177Hf", "quadrupole_coupling_size_MHz": 199, "highest_NQR_line_MHz": 40.3}, "Cr": {"Vzz_1e21_V_per_m2": 1.34, "asymmetry": 0.66, "Vzz_axis": "along b", "isotope": "53Cr", "quadrupole_coupling_size_MHz": 4.84, "highest_NQR_line_MHz": 2.59}, "Si": {"Vzz_1e21_V_per_m2": 0.39, "asymmetry": 0.58}}}, "ground_state": {"method": "r²SCAN", "program": "dft", "energy_above_hull_meV_per_atom": 11, "magnetic_order": "antiferromagnetic"}, "notes_on_the_results": {"notes": ["By Löwdin's projections, Cr's d orbitals hold 5.10 electrons, and dxy + dx²−y² − (dxz + dyz)/2 − dz² is −0.06, with z along the axis of Vzz. These counts move charge from anions to cations, so they compare only between sites with like neighbours, and to about 0.03 electron. A positive imbalance makes Vzz more positive, but uneven p orbitals, which aren't counted, often outweigh it.", "At Hf and Si, a coarser mesh of k-points may change the gradient by up to a quarter, or by 0.04 × 10²¹ V/m² where it is small.", "The remaining notes are on the crystal's structure and ground state.", "The crystal lies 11 meV per atom above another structure of this formula, one built by analogy with a form of HfVSi, in space group P4/nmm."]}, "run_times": {"this_property": ["r²SCAN single point with electric field gradients, 2 runs (12 atoms, spin-polarised): 48 s (480 k-points) and 2.0 min (1,008 k-points) on 16 vCPUs (AMD EPYC).", "r²SCAN single point (12 atoms, 480 k-points, spin-polarised): 81 s on 16 vCPUs (AMD EPYC).", "Together these used 66 vCPU-minutes."]}}